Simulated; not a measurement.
{"formula": "Rb2PbZnO4", "space_group": "I-4", "property": "orbital make-up of the electronic states", "method": {"name": "r²SCAN, with Löwdin's projections of the states", "program": "our DFT code", "known_error": "In our tests on 61 crystals, our DFT code and VASP agreed within 0.05 eV on a centre and 1 point on a share nine times in ten, but another choice of orbitals often changes a share by 10 to 60% of itself, and typically moves a centre by 0.1 eV, or by 0.3 for an early metal's d and 0.7 for a metal's p."}, "notes": ["Our DFT code projects the states on free atoms' orbitals, made orthogonal by Löwdin's method, and our own script averages over energy, so counts and shares are approximate.", "A shell's centre is the mean energy of the middle 80% of its filled states, over all its element's atoms, and its marks are the means around their 10% and 90% points. Its count includes its share of the bonds, so a formally empty shell has one too.", "What a shell has below the lowest energy that is counted, as in the 2s bands of N, O and F, is left out, so its count can be short.", "In our tests against measurement (in arXiv:1505.05245 and arXiv:2007.11150), r²SCAN put the d states of Zn and Cd 1.6 to 3.2 eV too high.", "Energies are from the valence-band top, and states are counted down to −12 eV, or −17 for Rb 4p, Pb 6s and Zn 3d. A shell may have gaps between its marks, so its centre is a mean and needn't be a level. Weight in a distant band can pull a mark far out, and the centre too.", "The shares of the highest filled and the lowest empty state are means over any states that are degenerate with them. Those within 0.3 eV can differ, since a flatter band nearby can outweigh that state.", "These states are calculated without spin–orbit coupling, which would split Pb 6p and Rb 4p.", "The remaining notes are on the crystal's structure and ground state.", "The gap of an oxide of Zn, Cd, In or tetravalent Sn in r²SCAN is often half the real one."], "caution": "Some of these results are doubtful; see the notes after them.", "structure": {"cell": {"a": 6.149, "c": 7.781}, "sites": [["Rb", "2a", 0, 0, 0], ["Rb", "2c", 0, 0.5, 0.25], ["Pb", "2b", 0, 0, 0.5], ["Zn", "2d", 0, 0.5, 0.75], ["O", "8g", 0.1429, 0.2543, 0.6355]], "relaxed_in": "r²SCAN", "starting_structure": "a calculated one from the Alexandria database"}, "values": {"filled_shells": {"Rb 4p": {"electrons_per_atom": 6.0, "centre_eV": -9.73, "lower_mark_eV": -10.1, "upper_mark_eV": -9.4}, "Pb 6s": {"electrons_per_atom": 1.0, "centre_eV": -6.91, "lower_mark_eV": -7.2, "upper_mark_eV": -4.4}, "Pb 6p": {"electrons_per_atom": 1.0, "centre_eV": -2.86, "lower_mark_eV": -5.5, "upper_mark_eV": -1.4}, "Zn 3d": {"electrons_per_atom": 9.9, "centre_eV": -4.38, "lower_mark_eV": -4.8, "upper_mark_eV": -1.9}, "O 2p": {"electrons_per_atom": 5.1, "centre_eV": -1.75, "lower_mark_eV": -4.8, "upper_mark_eV": -0.6}}, "shares_within_0.3_eV_of_the_valence_band_top_percent": {"O 2p": 82, "Zn 3d": 13, "the rest": 4}, "shares_within_0.3_eV_of_the_conduction_band_bottom_percent": {"O 2p": 42, "Pb 6s": 15, "the rest": 43}, "shares_of_the_highest_filled_state_percent": {"O 2p": 83, "Zn 3d": 14, "the rest": 3}, "shares_of_the_lowest_empty_state_percent": {"O 2p": 39, "Pb 6s": 13, "the rest": 48}}, "ground_state": {"method": "r²SCAN", "program": "our DFT code", "energy_above_hull_meV_per_atom": 30, "magnetic_order": "none"}, "notes_on_the_results": {"notes": ["The highest energy at which Rb 4p holds most of the states is −9.35 eV, and the next band begins 2.10 eV above that.", "The rest of the states lies in shells that aren't named, such as most elements' outer s, or in no orbital, as between the atoms. At the conduction-band bottom it is so large that the named shells are a poor description. Most metals' empty p shells aren't projected on, so their neighbours' counts and shares take in part of that weight."]}, "run_times": {"this_property": ["Our DFT code, r²SCAN single point with density of states (8 atoms, 6×6×6 k-mesh, 13×13×13 k-mesh for the density of states): 24 s on 16 vCPUs (Intel Xeon)."]}}